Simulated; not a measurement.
{"formula": "CaIn2ZrO6", "space_group": "R3", "property": "electric field gradients and quadrupole couplings", "method": {"name": "r²SCAN", "program": "dft", "known_error": "In our tests on 74 crystals, 83 quadrupole couplings of various elements lay typically 10% from the measured ones, and within 25% four times in five, though small ones can be far off."}, "notes": ["The gradients are for atoms at rest. Vzz is the tensor's principal value of largest size. A coupling is the size of eQVzz/h, for the isotope's tabulated quadrupole moment Q (Stone, IAEA, INDC(NDS)-0833, 2021). A site's number counts its element's sites in the structure's order.", "Spin–orbit coupling is left out, which can move the gradients at and beside In. In our tests it moved some heavy elements' by next to nothing, and Bi's in Bi₂Se₃ by over half.", "The remaining notes are on the crystal's structure and ground state.", "The gap in r²SCAN is typically 20 to 30% too narrow, by our tests."], "values": {"sites": {"Ca": {"Vzz_1e21_V_per_m2": 2.4, "asymmetry": 0.0, "isotope": "43Ca", "quadrupole_coupling_size_MHz": 2.37, "highest_NQR_line_MHz": 0.508}, "In1": {"Vzz_1e21_V_per_m2": 6.64, "asymmetry": 0.0, "Vzz_axis": "along c", "isotope": "115In", "quadrupole_coupling_size_MHz": 124, "highest_NQR_line_MHz": 20.7}, "In2": {"Vzz_1e21_V_per_m2": 1.14, "asymmetry": 0.0, "Vzz_axis": "along c", "isotope": "115In", "quadrupole_coupling_size_MHz": 21.3, "highest_NQR_line_MHz": 3.55}, "Zr": {"Vzz_1e21_V_per_m2": 5.39, "asymmetry": 0.0, "isotope": "91Zr", "quadrupole_coupling_size_MHz": 23.0, "highest_NQR_line_MHz": 6.89}, "O1": {"Vzz_1e21_V_per_m2": 5.15, "asymmetry": 0.27, "isotope": "17O", "quadrupole_coupling_size_MHz": 3.19, "highest_NQR_line_MHz": 0.944}, "O2": {"Vzz_1e21_V_per_m2": 5.37, "asymmetry": 0.35, "isotope": "17O", "quadrupole_coupling_size_MHz": 3.33, "highest_NQR_line_MHz": 0.976}}}, "structure": {"cell": {"a": 5.564, "c": 14.743}, "sites": [["Ca", "3a", 0, 0, 0], ["In", "3a", 0, 0, 0.2178], ["In", "3a", 0, 0, 0.7195], ["Zr", "3a", 0, 0, 0.5087], ["O", "9b", 0.0051, 0.3155, 0.1171], ["O", "9b", 0.0658, 0.6928, 0.2772]], "relaxed_in": "r²SCAN", "starting_structure": "a calculated one from the Alexandria database"}, "ground_state": {"method": "r²SCAN", "program": "dft", "energy_above_hull_meV_per_atom": 62, "magnetic_order": "none"}, "notes_on_the_results": {"notes": ["By Löwdin's projections, In1's p orbital along the axis of Vzz holds 0.39 electrons, and the two across it 0.41 each on average; In2's p orbital along the axis of Vzz holds 0.40 electrons, and the two across it 0.41 each on average. These counts move charge from anions to cations, so they compare only between sites with like neighbours, and to about 0.03 electron. In our tests an imbalance of under 0.2 electron followed the gradient poorly."]}, "run_times": {"this_property": ["r²SCAN single point with electric field gradients (10 atoms, 7×7×7 k-mesh): 16 s on 4 vCPUs (AMD EPYC).", "r²SCAN single point (10 atoms, 7×7×7 k-mesh): 16 s on 4 vCPUs (AMD EPYC).", "Together these used 2.1 vCPU-minutes."]}}